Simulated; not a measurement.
{"step": "CH2C(CH)CH* → CH2CCH* + CH*", "face": "CsCl-type RuSi(110)", "about": "Part of a network of reactions for the thermal atomic layer deposition of RuSi on itself. The slab was cut from the crystal at rev-vdW-DF2's lattice (a = 2.931 Å), and is 6.3 Å thick, with its lowest 50% of atoms held and Ru and Si outermost. In rev-vdW-DF2 it had the lowest surface energy of 8 endings of 5 low-index faces that aren't polar, each in its smallest cell, at chemical potentials midway between those of the film's equilibria with its two neighbouring solids. In rev-vdW-DF2's tests of this slab with Cl, CO and an adatom, a finer k-mesh than the energies' moved an energy of adsorption by up to 0.03 eV (1.5%), a wider cell (where the site was the same) by 0.02 eV (1.1%), and more held layers by 0.04 eV (2.2%), where the percentages are of those energies' mean size. The film is taken to be this form of the crystal, though it may grow in another, or be amorphous.", "method": "Plane-wave PAW DFT in our DFT code. rev-vdW-DF2 made the structures and vibrations, from starts that learned potentials proposed, and r²SCAN+rVV10, optB88-vdW and RPBE are single points on those structures. optB88-vdW is close kin to rev-vdW-DF2, so their agreement shows little, and RPBE has no dispersion, so it binds large fragments too weakly. A star marks what is adsorbed. Each fragment is alone in its cell on a clean face, where a film that grows is crowded and rough. Energies are electronic, with no zero-point energy unless they say so. The slab is Ru32Si32, with its lowest 32 atoms held, in a cell of 0.97 nm² by 22.5 Å, with a dipole correction. Its k-mesh is 2×2 shifted for structures and 3×3 for energies, which are extrapolated from a Gaussian smearing of 0.2 eV. Each energy had a search for lower electronic states. rev-vdW-DF2's also tested for a magnet, and the other methods have spin only where it found one. Wavenumbers are with the slab held still, so by the reduced mass the stretch of a bond to one of its atoms is too low, by up to about half where that atom is much the lighter. Reactants and products are each at their lowest found, and apart, from runs that aren't among those timed here. Atoms count as bonded within 1.22 times the sum of their covalent radii plus 0.1 Å, and hollows of different stacking aren't told apart.", "search": "The learned potential PET-MAD began 18 scans and 40 guesses with the bonds half made, and refined the lowest, which it also tried at 24 other places. Another learned potential climbed from 32 copies of the lowest tops. DFT tried 3 of the lowest paths, and a lower one may exist. Moves between sites and conformers are taken to be faster than the step. One calculator jumped between all these structures, which is the likely cause of any warning on its trajectory's energy.", "known_errors": ["Against 15 barriers of small molecules on Ru, Rh, Ir and NiAl, derived from measurements (three are those of functionals that match molecular beams, one of them RPBE), the mean absolute error was 0.41 eV (46% of the mean size) in rev-vdW-DF2, 0.50 (55%) in r²SCAN+rVV10, 0.35 (39%) in optB88-vdW and 0.16 (18%) in RPBE. On average rev-vdW-DF2 put the 7 from the gas 0.56 eV (77%) too low, the 5 splittings on the surface 0.29 eV (31%) too low and the 3 recombinations 0.28 eV (22%) too high. In rev-vdW-DF2, 29 differences between them of over 0.2 eV (0.87 on average) were 58% off, and 86% had the right sign. So rev-vdW-DF2 missed our pass mark (0.2 eV and 25%, with differences under 50% off and 85% right in sign). RPBE met it. Trends between faces are barely tested. No measured case had a halogen, a precursor or a large ligand, or was on Mo or a silicide.", "A random 162 steps were searched again on PET-MAD alone, about three times as hard and from another seed. In rev-vdW-DF2 its top was over 0.1 eV lower (about 14% of a typical barrier) in 24, and that much higher in 11. Only 10 of the lower ones were converged saddles that lead to the products, and those were at most 0.5 eV lower.", "As a test of the program alone, VASP made r²SCAN+rVV10 single points on the same structures for 1099 steps of smaller fragments without spin. Its barriers differed from our DFT code's by a mean 0.004 eV (0.6% of their mean size), and by at most 0.03."], "outcome": "The top is a saddle that was converged on DFT's forces, with a negative curvature along its mode. DFT relaxations from its two sides gave the structures before and after it. Those could stop at 0.05 eV/Å, so either may be a shelf and no true minimum.", "top_above_the_reactants_eV": {"rev-vdW-DF2": 1.05, "r²SCAN+rVV10": 1.17, "optB88-vdW": 1.05, "RPBE": 1.05, "range": "0.12 eV, 11% of their mean size (0.12 eV without RPBE)"}, "reaction_energy_eV": {"rev-vdW-DF2": 0.19, "r²SCAN+rVV10": 0.33, "optB88-vdW": 0.13, "RPBE": 0.2, "range": "0.20 eV, 94% of their mean size (0.20 eV without RPBE)", "signs": "agree"}, "rates": {"about": "By transition-state theory, at kT/h over the highest in free energy of the top and the two sides, with no tunnelling, diffusion or count of equivalent paths. Where two fragments meet, a constant is per site, and is to be multiplied by both coverages. The adsorbate's atoms vibrate harmonically on a rigid slab, with imaginary modes and those under 50 cm⁻¹ raised to that, which understates the entropy of what is loosely bound.", "°C": [200, 300, 400], "forward": {"rev-vdW-DF2_zero_point_change_to_the_top_eV": -0.07, "rev-vdW-DF2_prefactor_over_the_top_at_300_°C_per_s": "8.5e+12", "log10_rate_constant_per_s": {"rev-vdW-DF2": [2.4, 4.3, 5.6], "r²SCAN+rVV10": [1.1, 3.2, 4.7], "optB88-vdW": [2.4, 4.3, 5.7], "RPBE": [2.4, 4.3, 5.6], "range": [1.3, 1.1, 1.0], "range_without_RPBE": [1.3, 1.1, 1.0]}}, "backward": {"rev-vdW-DF2_zero_point_change_to_the_top_eV": 0.0, "rev-vdW-DF2_prefactor_over_the_top_at_300_°C_per_s": "8.9e+12", "log10_rate_constant_per_s": {"rev-vdW-DF2": [3.8, 5.4, 6.5], "r²SCAN+rVV10": [3.9, 5.5, 6.7], "optB88-vdW": [3.2, 4.9, 6.1], "RPBE": [3.8, 5.5, 6.6], "range": [0.7, 0.6, 0.6], "range_without_RPBE": [0.7, 0.6, 0.6]}}}, "in_rev-vdW-DF2": {"apart": {"CH2C(CH)CH*": "C to 1 Ru and 1 Si (×2); C to 1 Ru (×2)", "CH*": "C to 2 Ru and 1 Si", "CH2CCH*": "C to 1 Ru and 1 Si (×2); C to 1 Ru"}, "along_the_path": {"before": {"eV_against_the_top_on_the_structures_mesh": -1.1, "parting_C1–C3_Å": 1.46, "bonded": "C to 1 Ru and 1 Si; C to 1 Ru (×2); C to 2 Ru and 1 Si"}, "top": {"eV_against_the_top_on_the_structures_mesh": 0.0, "parting_C1–C3_Å": 2.05, "bonded": "C to 2 Ru and 1 Si; C to 1 Ru (×2); C to 1 Ru and 1 Si"}, "after": {"eV_against_the_top_on_the_structures_mesh": -0.84, "parting_C1–C3_Å": 3.1, "bonded": "C to 2 Ru and 1 Si; C to 2 Ru; C to 1 Ru and 1 Si; C to 1 Ru"}}, "at_the_top": {"bonds_to_the_slab_Å": {"C1–Si(s)": [1.81], "C1–Ru(s)": [2.1, 2.24], "C3–Ru(s)": [2.03], "C4–Si(s)": [1.87], "C4–Ru(s)": [2.43], "C6–Ru(s)": [2.29]}, "own_bonds_Å": {"C1–H2": 1.1, "C3–C4": 1.39, "C4–H5": 1.1, "C3–C6": 1.4, "C6–H7": 1.1, "C6–H8": 1.09}, "bader_charge_e": -1.88, "bader_charges_e": {"C1": -1.09, "H2": 0.08, "C3": -0.18, "C4": -0.77, "H5": 0.06, "C6": -0.09, "H7": 0.05, "H8": 0.06}, "work_function_eV": {"clean": 5.14, "with_it": 4.57}, "d_band_centre_of_the_bonded_atoms_when_clean_eV": -1.33, "largest_move_of_a_slab_atom_Å": 0.41, "wavenumbers_cm-1": "477i 204 248 264 346 384 494 519 623 641 712 719 766 905 922 947 1022 1121 1396 1491 3000 3002 3025 3093", "structure_Å": "C1 0.00 0.00 1.13; H2 0.30 0.25 2.15; C3 -0.70 -1.81 1.79; C4 -2.01 -2.26 1.60; H5 -2.61 -2.65 2.43; C6 0.54 -2.28 2.25; H7 0.65 -3.33 2.52; H8 1.27 -1.60 2.69; Si(s) -1.15 0.89 0.04; Ru(s) 0.31 -1.76 0.03; Ru(s) 1.73 0.70 -0.11; Si(s) -2.79 -1.53 0.06; Ru(s) -1.62 -3.96 -0.09"}}, "run_times": ["a search for a fragment's poses with the learned potential PET-MAD (72 atoms): 291 s on 16 vCPUs (AMD EPYC).", "a search for a step's saddles with the learned potential PET-MAD (72 atoms): 606 s on 16 vCPUs (AMD EPYC).", "rev-vdW-DF2 search for a saddle and its ends in our DFT code, with the learned potential PET-MAD choosing the steps (72 atoms): 617 s on 16 vCPUs (AMD EPYC).", "rev-vdW-DF2 relaxation of a slab in our DFT code (64 atoms): 22 s on 16 vCPUs (AMD EPYC).", "rev-vdW-DF2 single point on a slab in our DFT code, with a search for lower electronic states, 3 runs (64 to 72 atoms): 13 to 132 s each on 16 vCPUs (AMD EPYC).", "r²SCAN+rVV10 single point on a slab in our DFT code, with a search for lower electronic states, 2 runs (64 to 72 atoms): 57 to 77 s each on 16 vCPUs (AMD EPYC).", "optB88-vdW single point on a slab in our DFT code, with a search for lower electronic states, 2 runs (64 to 72 atoms): 25 to 28 s each on 16 vCPUs (AMD EPYC).", "RPBE single point on a slab in our DFT code, with a search for lower electronic states, 2 runs (64 to 72 atoms): 15 to 21 s each on 16 vCPUs (AMD EPYC).", "searches for saddles and their ends with a learned potential, and not DFT (72 atoms): 16 s on one shared H100.", "rev-vdW-DF2 force constants of an adsorbate by finite differences in our DFT code, 2 runs (72 atoms): 200 to 263 s each on 16 vCPUs (AMD EPYC, Intel Xeon)."]}